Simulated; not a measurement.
{"title": "Si dissolved in Mo₃Al", "series": ["Guests in Mo₃Al, on the Al site", "Guests in Mo₃Al, on the Mo site", "Si in intermetallic compounds, on a host atom's site"], "method": "Plane-wave PAW DFT in our DFT code, in a neutral periodic cell of the ideal crystal, of fixed size, at 0 K, with no zero-point energy or spin–orbit coupling. The learned potential PET-MAD-S 1.6 proposed starting structures, and gives none of the values. r²SCAN relaxed them with quicker settings: a 2×2×2 k-mesh, a smearing of 0.2 eV, coarser grids, larger cores for a host's late metals, and plane waves that fade out around 390 eV. r²SCAN's energies are single points at those structures, on a 5×5×5 mesh (interpolated from a coarser one) with that cutoff at 450 eV and a search for lower electronic and magnetic states, and are extrapolated from a smearing of 0.1 eV to none. PBEsol, RPBE and optB86b-vdW gave single points on the coarse mesh, with spin only where r²SCAN has moments and with those structures stretched to each one's own lattice, and take r²SCAN's correction for the mesh.", "definitions": "A solution energy is that of putting one guest atom in the crystal, and is positive where that costs energy. The guest comes from diamond-cubic Si. A removed host atom goes to a reservoir at either of two limits. Each is where the host meets that pure element (body-centred cubic Mo; face-centred cubic Al) or, if that comes first, where the other element's vacancies cost nothing. Each method has its own limits, which are named as in r²SCAN. These are outer bounds, which ignore antisites, the host's other compounds and any that the guest would form. A relaxation volume is by how much the defect would swell a free crystal, from the cell's pressure. The strain energy is roughly what that swelling would take off the solution energy, and hasn't been taken off. A route's highest saddle includes the making of any vacancy, and so is its activation energy in equilibrium, along its easiest direction. Routes and sites that aren't listed aren't compared, and may be lower.", "known_errors": "These solution energies haven't been checked against measurements. In compounds, activation energies were on average 51% off the measured ones, and 9 of 10 were too high. That misses our mark for the values. In tests, a final mesh 1.6 times as dense moved 9 solution energies by 0.03 eV on average (0.9% of their size, and 0.06 eV at most). Cells of twice the size moved 15 solution energies by 0.05 eV on average (1.4% of their size, and 0.19 eV at most). VASP in our DFT code's place moved 9 solution energies by 0.01 eV on average (0.3% of their size, and 0.03 eV at most).", "doubts": ["Some of these results are doubtful; see the notes after them."], "host": {"name": "Mo₃Al", "structure": "Cr₃Si type (A15)", "space_group": "Pm-3n (223)", "r²SCAN lattice constants, Å": [4.947, 4.947, 4.947], "r²SCAN bulk modulus, GPa": 235, "supercell": "128 sites, at least 13.99 Å from their images", "formation energy, eV per atom": {"r²SCAN": -0.26, "PBEsol": -0.24, "RPBE": -0.23, "optB86b-vdW": -0.23}, "r²SCAN mean Bader charges, e": {"Mo": -0.39, "Al": 1.18}, "r²SCAN chemical potentials, in eV from the pure elements'": {"Mo-rich": {"Mo": 0.0, "Al": -1.03}, "Al-rich": {"Mo": -0.34, "Al": 0.0}}}, "sites": {"on the Mo site": {"solution energy, eV": {"against pure Mo": {"r²SCAN": 1.08, "PBEsol": 0.88, "RPBE": 0.99, "optB86b-vdW": 1.05}, "Mo-rich": {"r²SCAN": 1.08, "PBEsol": 0.88, "RPBE": 0.99, "optB86b-vdW": 1.05}, "Al-rich": {"r²SCAN": 0.74, "PBEsol": 0.56, "RPBE": 0.69, "optB86b-vdW": 0.74}}, "agreement": "r²SCAN, PBEsol, RPBE and optB86b-vdW put its value against pure Mo from 0.88 to 1.08 eV, a spread of 19% of r²SCAN's value.", "in r²SCAN": {"guest's nearest atoms' distances, Å": {"Mo": [2.47, 2.47, 3.01, 3.01, 3.02, 3.02, 3.02, 3.03, 3.03, 3.03], "Al": [2.74, 2.75, 2.76, 2.76]}, "guest's Bader charge, e": -0.67, "guest's Bader volume, Å³": 16.6, "guest's moment, μB": 0.0, "relaxation volume, Å³": -1.3, "those distances in the perfect crystal, Å": {"Mo": [2.47, 2.47, 3.03, 3.03, 3.03, 3.03, 3.03, 3.03, 3.03, 3.03], "Al": [2.77, 2.77, 2.77, 2.77]}, "guest's distance from the site, Å": 0.01, "largest move of a host atom, Å": 0.02, "strain energy of the fixed cell, eV": 0.0, "atoms around the guest (x y z from it, Å)": "Mo -2.47 -0.01 0.01; Mo 2.47 -0.01 0.01; Al -1.23 -0.01 -2.45; Al 1.23 2.45 0.01; Al 1.23 -2.47 0.01; Al -1.23 -0.01 2.47; Mo 1.23 1.24 -2.45; Mo -1.23 2.45 -1.24; Mo 1.24 -1.26 -2.45; Mo -1.24 2.45 1.26; Mo -1.24 -2.47 -1.24; Mo 1.24 1.24 2.47; Mo -1.24 -2.46 1.26; Mo 1.24 -1.25 2.47"}}, "on the Al site": {"solution energy, eV": {"against pure Al": {"r²SCAN": -0.3, "PBEsol": -0.53, "RPBE": -0.3, "optB86b-vdW": -0.32}, "Mo-rich": {"r²SCAN": -1.33, "PBEsol": -1.48, "RPBE": -1.23, "optB86b-vdW": -1.23}, "Al-rich": {"r²SCAN": -0.3, "PBEsol": -0.53, "RPBE": -0.3, "optB86b-vdW": -0.32}}, "agreement": "r²SCAN, PBEsol, RPBE and optB86b-vdW put its value against pure Al from -0.53 to -0.30 eV, a spread of 77% of r²SCAN's value.", "in r²SCAN": {"guest's nearest atoms' distances, Å": {"Mo": [2.75, 2.75, 2.75, 2.75, 2.75, 2.75, 2.75, 2.75, 2.75, 2.75, 2.75, 2.75]}, "guest's Bader charge, e": -0.65, "guest's Bader volume, Å³": 14.9, "guest's moment, μB": 0.0, "relaxation volume, Å³": -2.3, "those distances in the perfect crystal, Å": {"Mo": [2.77, 2.77, 2.77, 2.77, 2.77, 2.77, 2.77, 2.77, 2.77, 2.77, 2.77, 2.77]}, "guest's distance from the site, Å": 0.0, "largest move of a host atom, Å": 0.02, "strain energy of the fixed cell, eV": 0.0, "atoms around the guest (x y z from it, Å)": "Mo 2.45 -1.23 0.00; Mo 0.00 -2.45 1.23; Mo 1.23 0.00 -2.45; Mo 0.00 2.45 -1.23; Mo -1.23 0.00 2.45; Mo 2.45 1.23 0.00; Mo -2.45 1.23 0.00; Mo 1.23 0.00 2.45; Mo 0.00 -2.45 -1.23; Mo -2.45 -1.23 0.00; Mo 0.00 2.45 1.23; Mo -1.23 0.00 -2.45"}}}, "compared": {"Mo-rich": {"lowest of these sites": {"r²SCAN": "Al site", "PBEsol": "Al site", "RPBE": "Al site", "optB86b-vdW": "Al site"}, "each route's highest saddle over the guest on its lowest site, eV": {"by Mo vacancies": {"r²SCAN": 7.35, "PBEsol": 7.37, "RPBE": 6.74, "optB86b-vdW": 7.02}}}, "Al-rich": {"lowest of these sites": {"r²SCAN": "Al site", "PBEsol": "Al site", "RPBE": "Al site", "optB86b-vdW": "Al site"}, "each route's highest saddle over the guest on its lowest site, eV": {"by Mo vacancies": {"r²SCAN": 5.64, "PBEsol": 5.78, "RPBE": 5.2, "optB86b-vdW": 5.5}}}}, "notes_on_the_results": {"doubts": ["The route by Mo vacancies has doubts, which its own record lists."]}, "run_times": ["r²SCAN relaxation of the perfect supercell, in our DFT code (128 atoms): 73 s on 16 vCPUs (AMD EPYC).", "r²SCAN single points at the full cutoff, on the fine mesh with a search for lower electronic states, and on the coarse mesh, in our DFT code, 3 runs (128 atoms): 38 to 41 s each on one H100.", "single points in PBEsol, RPBE, optB86b-vdW, in our DFT code, 3 runs (128 atoms): 12 to 14 s each on one H100.", "relaxations of a reference crystal or molecule in each functional, in our DFT code, 8 runs (1 to 8 atoms): 5 to 21 s each on 8 vCPUs (AMD EPYC).", "a search for single sites' forms with the learned potential PET-MAD-S 1.6, which only proposes structures, 2 runs (128 atoms): 139 to 157 s each on 4 vCPUs (AMD EPYC).", "r²SCAN relaxations of one site, in our DFT code, 2 runs (128 atoms): 152 to 181 s each on 8 vCPUs (Intel Xeon 6975P-C)."]}